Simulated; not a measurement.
{"formula": "Na2PmAcSe4", "space_group": "P2/m", "property": "Bader charges", "method": {"name": "r²SCAN+rVV10, with Bader's analysis of the density", "program": "our DFT code", "known_error": "In our tests on ten compounds of lanthanides with 4f in the core, our DFT code's charge on the lanthanide was 0.03 to 0.08 e higher than VASP's, and no other element's differed by more."}, "notes": ["A Bader charge is not an oxidation state: in a salt it's usually smaller, and in an alloy it also counts how the atoms share the space.", "Our own script averages the atoms' charges, and gives any maximum of the density on a bond between two like atoms of a non-metal or metalloid to those atoms.", "The values leave out spin–orbit coupling.", "The remaining notes are on the crystal's structure and ground state.", "Pm is calculated as trivalent, with its 4f electrons held in the core, so their moment and levels are left out. Its PAW file is pslibrary's, regenerated with an added f projector that was set by agreement with VASP.", "The gap in r²SCAN+rVV10 is usually too narrow, but the 4f levels that are left out, above all Pr's and Tb's, can really lie inside a wide gap, and make the real one narrower still.", "With spin–orbit coupling a gap in r²SCAN+rVV10 is usually too narrow, so it needn't be nearer the real one than the gap without.", "The ground state's values with spin–orbit coupling are our DFT code's without it, plus the changes that VASP finds in r²SCAN, since our DFT code can't add it with our PAW files that hold 4f electrons in the core."], "caution": "The crystal's structure or ground state is in some doubt; see the notes after the results.", "values": {"mean_charges_e": {"Na": 0.86, "Pm": 1.89, "Ac": 1.98, "Se": -1.4}, "mean_basin_volumes_Å3": {"Na": 9.9, "Pm": 19.6, "Ac": 25.1, "Se": 40.4}}, "structure": {"cell": {"a": 7.327, "b": 4.349, "c": 7.551, "beta": 110.05}, "sites": [["Na", "1a", 0, 0, 0], ["Na", "1f", 0, 0.5, 0.5], ["Pm", "1e", 0.5, 0.5, 0], ["Ac", "1g", 0.5, 0, 0.5], ["Se", "2m", 0.2594, 0, 0.7642], ["Se", "2n", 0.2534, 0.5, 0.2384]], "relaxed_in": "r²SCAN+rVV10", "starting_structure": "a calculated one from the Alexandria database"}, "ground_state": {"method": "r²SCAN+rVV10", "program": "our DFT code", "energy_above_hull_meV_per_atom": 11, "magnetic_order_without_4f_moments": "none"}, "notes_on_the_results": {"notes": ["The remaining notes are on the crystal's structure and ground state.", "The ground state's band edges weren't searched for again with spin–orbit coupling, so its gap with that may be too wide."]}, "run_times": {"this_property": ["Our DFT code, r²SCAN+rVV10 single point with Bader charges (8 atoms, 168 k-points): 50 s on 4 vCPUs (Intel Xeon)."]}}